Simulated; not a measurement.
{"formula": "C8H8K2O8Zn", "space_group": "C2/c", "property": "orbital make-up of the electronic states", "method": {"name": "r²SCAN+rVV10, with Löwdin's projections of the states", "program": "our DFT code", "known_error": "In our tests on 61 crystals, our DFT code and VASP agreed within 0.05 eV on a centre and 1 point on a share nine times in ten, but another choice of orbitals often changes a share by 10 to 60% of itself, and typically moves a centre by 0.1 eV, or by 0.3 for an early metal's d and 0.7 for a metal's p."}, "notes": ["Our DFT code projects the states on free atoms' orbitals, made orthogonal by Löwdin's method, and our own script averages over energy, so counts and shares are approximate.", "A shell's centre is the mean energy of the middle 80% of its filled states, over all its element's atoms, and its marks are the means around their 10% and 90% points. Its count includes its share of the bonds, so a formally empty shell has one too.", "What a shell has below the lowest energy that is counted, as in the 2s bands of N, O and F, is left out, so its count can be short.", "In our tests against measurement (in arXiv:1505.05245 and arXiv:2007.11150), r²SCAN put the d states of Zn and Cd 1.6 to 3.2 eV too high.", "Energies are from the valence-band top, and states are counted down to −12 eV, or −17 for K 3p and Zn 3d. A shell may have gaps between its marks, so its centre is a mean and needn't be a level. Weight in a distant band can pull a mark far out, and the centre too.", "The shares of the highest filled and the lowest empty state are means over any states that are degenerate with them. Those within 0.3 eV can differ, since a flatter band nearby can outweigh that state.", "The rest of the states lies in shells that aren't named, such as most elements' outer s, or in no orbital, as between the atoms. Most metals' empty p shells aren't projected on, so their neighbours' counts and shares take in part of that weight.", "The remaining notes are on the crystal's structure and ground state.", "The gap in r²SCAN+rVV10 is typically 20 to 30% too narrow, by our tests."], "structure": {"cell": {"a": 9.197, "b": 21.076, "c": 7.4, "beta": 124.32}, "sites": [["K", "4e", 0, 0.0338, 0.25], ["K", "4e", 0, 0.4511, 0.25], ["Zn", "4e", 0, 0.8621, 0.25], ["H", "8f", 0.1108, 0.3574, 1.0013], ["H", "8f", 0.121, 0.3018, 0.4721], ["H", "8f", 0.1588, 0.3119, 0.8434], ["H", "8f", 0.1659, 0.2075, 0.2969], ["C", "8f", 0.0963, 0.356, 0.8443], ["C", "8f", 0.1773, 0.1728, 0.5729], ["C", "8f", 0.199, 0.4116, 0.8396], ["C", "8f", 0.2482, 0.2151, 0.4745], ["O", "8f", 0.09, 0.1997, 0.6379], ["O", "8f", 0.1344, 0.446, 0.6754], ["O", "8f", 0.1451, 0.0783, 0.9888], ["O", "8f", 0.2048, 0.1145, 0.5849]], "relaxed_in": "r²SCAN+rVV10", "starting_structure": "a measured one from the Crystallography Open Database"}, "values": {"filled_shells": {"K 3p": {"electrons_per_atom": 6.0, "centre_eV": -11.21, "lower_mark_eV": -11.6, "upper_mark_eV": -10.9}, "Zn 3d": {"electrons_per_atom": 9.9, "centre_eV": -4.02, "lower_mark_eV": -5.7, "upper_mark_eV": -2.3}, "H 1s": {"electrons_per_atom": 0.7, "centre_eV": -4.78, "lower_mark_eV": -9.9, "upper_mark_eV": -2.4}, "C 2p": {"electrons_per_atom": 2.5, "centre_eV": -4.96, "lower_mark_eV": -8.6, "upper_mark_eV": -2.0}, "O 2p": {"electrons_per_atom": 4.8, "centre_eV": -2.85, "lower_mark_eV": -6.9, "upper_mark_eV": -0.4}}, "shares_within_0.3_eV_of_the_valence_band_top_percent": {"O 2p": 86, "C 2p": 9, "Zn 3d": 2, "H 1s": 1, "the rest": 3}, "shares_within_0.3_eV_of_the_conduction_band_bottom_percent": {"C 2p": 42, "O 2p": 27, "H 1s": 14, "the rest": 17}, "shares_of_the_highest_filled_state_percent": {"O 2p": 87, "C 2p": 10, "the rest": 3}, "shares_of_the_lowest_empty_state_percent": {"C 2p": 45, "O 2p": 29, "H 1s": 13, "the rest": 13}}, "ground_state": {"method": "r²SCAN+rVV10", "program": "our DFT code", "energy_above_hull_meV_per_atom": 89, "magnetic_order": "none"}, "notes_on_the_results": {"notes": ["The highest energy at which K 3p holds most of the states is −10.91 eV, and the next band begins 2.50 eV above that."]}, "run_times": {"this_property": ["Our DFT code, r²SCAN+rVV10 single point with density of states (54 atoms, 4×4×4 k-mesh, 9×9×9 k-mesh for the density of states): 2.3 min on 16 vCPUs (AMD EPYC)."]}}